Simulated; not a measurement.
{"formula": "Sr2MgWO6", "space_group": "I4/m", "property": "point defect", "of": {"defect": "Sr vacancy"}, "method": {"name": "HSE06 supercell at one k-point, with the atoms held where r²SCAN left them after a search in PBEsol, and corrected for its size", "program": "VASP 6.6.1, with our DFT code for the band gap and the permittivities, and pydefect 0.10.1 for the correction", "known_error": "This sort of defect wasn't checked systematically, but donors' levels deeper than 0.1 eV were 0.3 eV from measured ones on average, and anion vacancies' 0.5 eV; it binds localised holes less deeply than our study in r²SCAN, by up to 2 eV in the widest gaps."}, "notes": ["Charges from +4 to −2 were calculated, in a supercell of 60 atoms whose images lie 9.7 Å apart. There, at one mean-value k-point, away from Γ, VASP relaxed 41 defect structures with PBEsol, and then, with r²SCAN, the best at each charge that the defect held. A relaxation stops, often at its first step in the second functional, once it is predicted to gain under 4 meV more in the first or 8 meV in the second, and that gain is counted. One that runs out of steps may have up to 50 meV left. The size correction (after Kumagai and Oba) uses a static permittivity of 19 to 22 by axis.", "Only the nearest neighbours are listed, so longer bonds may be left out.", "In such a compound of W, HSE06's gap may be too wide as well as too narrow, and the levels' depths err with it.", "The remaining notes are on the crystal's structure and ground state.", "In a wide-gap oxide of Ti, V, Nb, Ta, Mo or W, the gap in r²SCAN is typically 0 to 15% below the measured edge of absorption, by our tests."], "caution": "Some of these results are doubtful; see the notes after them.", "structure": {"cell": {"a": 5.57, "c": 7.971}, "sites": [["Sr", "4d", 0, 0.5, 0.25], ["Mg", "2a", 0, 0, 0], ["W", "2b", 0, 0, 0.5], ["O", "4e", 0, 0, 0.259], ["O", "8h", 0.2238, 0.2946, 0]], "relaxed_in": "r²SCAN", "starting_structure": "a calculated one from the Materials Project"}, "values": {"host_band_gap_eV": 4.46, "stable_charges": null, "transition_levels": [{"charges": "+2/-2", "above_valence_band_eV": null, "below_conduction_band_eV": null}]}, "ground_state": {"method": "r²SCAN", "program": "our DFT code", "energy_above_hull_meV_per_atom": 0, "magnetic_order": "none"}, "notes_on_the_results": {"notes": ["VASP then ran HSE06 on five of the defect's structures and on the perfect cell, with the atoms held. Those are the states that were stable in r²SCAN or might become so, and the hybrid hasn't tested any other charge. The valence-band top is the perfect cell's highest level, moved by r²SCAN's step from its k-point to the true top, and the gap of 4.5 eV is HSE06's by our DFT code. These values leave out spin–orbit coupling, which narrows the ground state's gap by 0.02 eV.", "As the Fermi level rises through the gap, the defect's charge seems to go from +2 to −2. (+2/−2) isn't settled: at a charge of +1, its electron might trap itself in so polar a crystal, and no distortion that would trap it was calculated. Whatever that state's energy, the charges +2 and 0 cross 0.91 eV above the valence-band top and 3.55 eV below the conduction-band bottom. The charge of −2 may not be stable at all, since the state at a charge of +1 may lie lower.", "Counting from the valence-band top, the study from r²SCAN's energies, in the same gap, has (+2/−1) unsettled at 0.69 eV; (−1/−2) at 1.12 eV. That study's energy at a charge of −1 isn't plain r²SCAN's, whose self-interaction tends to spread a carrier. The trapped hole's energy is taken from its orbital, as calculated in the same structure without that carrier.", "At a charge of −2, its 12 nearest O (at first 2.61 to 3.01 Å away) move about 0.1 Å outwards. At a charge of +2, one O atom nearby moves 2.5 Å, into the empty site, and then has 2 O at 1.48 to 1.51 Å.", "At a charge of +2, HSE06 leaves a force of 1.7 eV/Å, net of any in the perfect cell, on an atom, so that state might gain up to some tenths of an eV by relaxing. With self-interaction taken out, the study in r²SCAN traps a hole 1.12 eV from the valence-band top, at a charge of −1. Methods can differ by half an eV or more on such a carrier, even on one structure.", "At a charge of +4, +2, +1 and 0 at least one starting structure didn't settle, or rearranged the whole cell, and is left out. At a charge of 0 or above, the vacancy's holes can bond the anions around it in many ways. So further starting structures brought those anions together, or moved one towards the empty site. The most promising new structures, if any, were also relaxed in r²SCAN, and count where it finds them clearly lower. A still lower one isn't ruled out.", "These further numbers aren't settled. By HSE06's own states, at +4, +2, 0, −1 and −2, (+2/−2) lies 0.88 eV above the valence-band top.", "The study in r²SCAN has these doubts, which the hybrid hasn't tested. With the Fermi level at the valence-band top, Mg on Sr's site and a distant vacancy of Mg together cost 2.6 eV less, so there this vacancy may turn into such a pair."]}, "run_times": {"this_property": ["Our DFT code, HSE06 single point with band energies (10 atoms, 4×4×4 k-mesh, bands at 5 k-points): 20 s on 16 vCPUs (AMD EPYC).", "Our DFT code, r²SCAN single point with band energies (10 atoms, 6×6×6 k-mesh, bands at 4 k-points): 6 s on 4 vCPUs (AMD EPYC).", "Our DFT code, r²SCAN DFPT Γ-point phonons, permittivity and Born charges with their ground state (10 atoms, 4×4×4 k-mesh, further k-points of its own for the field's response): 9 s on 16 vCPUs (AMD EPYC).", "pydefect, finite-size charge corrections, 45 runs: 2 to 5 s each on 4 vCPUs, summing to 2.0 min.", "Its runs, timed or not, include those on the perfect crystal, and the semilocal search for the defect's structures."]}}